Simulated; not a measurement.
{"formula": "SrAl2Te4", "space_group": "Cccm", "property": "spin–orbit splittings at the band edges", "method": {"name": "r²SCAN with spin–orbit coupling", "program": "dft", "known_error": "In our tests on 11 semiconductors with no atom heavier than tellurium, r²SCAN's split-off energies were typically 5% under the measured ones (in Carrier and Wei, arXiv:cond-mat/0403409), while its gaps are usually too narrow, and its spin splittings have had only one test against measurement (Sakano et al., arXiv:1205.3005)."}, "notes": ["The bands, and so the gap, were made self-consistent with spin–orbit coupling, with no atom moved.", "The crystal has an inversion, which with time reversal keeps every level twofold, so no band's spins are split.", "Coordinates of k are in the reciprocal axes of the conventional cell.", "The remaining notes are on the crystal's structure and ground state.", "The gap in r²SCAN+rVV10 is typically 20 to 30% too narrow, by our tests.", "With spin–orbit coupling a gap in r²SCAN+rVV10 is usually too narrow, so it needn't be nearer the real one than the gap without."], "values": {"r²SCAN_gap_without_the_coupling_eV": 1.91, "r²SCAN_gap_with_the_coupling_eV": 1.74, "valence_top_at": "Γ", "conduction_bottom_at": "zone-boundary point k = (0, 1, 0)", "valence_spin_splitting_meV": 0, "valence_spin_splitting_coefficient_α_eV_Å": 0, "conduction_spin_splitting_meV": 0, "conduction_spin_splitting_coefficient_α_eV_Å": 0}, "structure": {"cell": {"a": 6.726, "b": 11.732, "c": 11.765}, "sites": [["Sr", "4a", 0, 0, 0.25], ["Al", "8l", 0.001, 0.2571, 0], ["Te", "8k", 0.25, 0.25, 0.1723], ["Te", "8l", 0.2391, 0.9221, 0]], "relaxed_in": "r²SCAN+rVV10", "starting_structure": "a calculated one from the Alexandria database"}, "ground_state": {"method": "r²SCAN+rVV10", "program": "dft", "energy_above_hull_meV_per_atom": 0, "magnetic_order": "none"}, "notes_on_the_results": {"notes": ["Without the coupling, neither edge is a threefold level that lies clear of the other bands, so no split-off energy is given."]}, "run_times": {"this_property": ["r²SCAN single point, 2 runs (14 atoms): 12 s (24 k-points) and 30 s (108 k-points) on 4 vCPUs (AMD EPYC).", "r²SCAN single point with band energies (14 atoms, 24 k-points, bands at 43 k-points): 9 s on 16 vCPUs (AMD EPYC).", "r²SCAN single point with band energies, 2 runs (14 atoms, 24 k-points): 18 s (bands at 8 k-points) and 23 s (bands at 25 k-points) on 4 vCPUs (AMD EPYC).", "r²SCAN+SOC single point with band energies (14 atoms, 24 k-points, with a search for the band edges over many further k-points): 20 s on 16 vCPUs (AMD EPYC).", "Together these used 13 vCPU-minutes."]}}